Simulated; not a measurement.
{"formula": "KNb(PO4)2", "space_group": "C2/c", "property": "effective masses", "method": {"name": "r²SCAN without spin–orbit coupling or phonons, as the bare bands' conductivity masses, averaged over each edge's carriers at 300 K", "program": "The DFT code and BoltzTraP2 26.3.1", "known_error": "We have no test on bands as narrow as its holes', whose masses depend strongly on the functional, and whose real carriers often hop as small polarons, while in our tests the electrons' masses of 12 semiconductors were 8% off HSE06's."}, "notes": ["A carrier's mass is the harmonic mean over directions.", "The distance to the next band is the least at one k-point, among the states within 0.1 eV of the edge.", "Coordinates of k are in the reciprocal axes of the conventional cell.", "The remaining notes are on the crystal's structure and ground state.", "In a wide-gap oxide of Ti, V, Nb, Ta, Mo or W, the gap in r²SCAN is typically 0 to 15% below the measured edge of absorption, by our tests."], "caution": "The crystal's structure or ground state is in some doubt; see the notes after the results.", "values": {"electron_mass_mₑ": 2.4, "electron_masses_by_direction_mₑ": {"at 15° from the normal to the bc plane": 1.9, "along b": 2.0, "at 15° from c": 5.1}, "electron_density_of_states_mass_mₑ": 2.6, "effective_density_of_conduction_states_at_300_K_per_cm3": 1.1e+20, "conduction_bottom_at": "zone-boundary point k = (0, 1, 0)", "distance_to_the_next_conduction_band_eV": 0.03, "hole_mass_mₑ": 17, "hole_masses_by_direction_mₑ": {"at 4° from a": 12, "at 4° from the normal to the ab plane": 16, "along b": 30}, "hole_density_of_states_mass_mₑ": 17, "effective_density_of_valence_states_at_300_K_per_cm3": 1.8e+21, "valence_top_at": "near k = (0.58, 0.05, −0.05)", "distance_to_the_next_valence_band_eV": 0.0}, "structure": {"cell": {"a": 8.884, "b": 9.235, "c": 9.027, "beta": 112.51}, "sites": [["K", "4e", 0, 0.2411, 0.25], ["Nb", "4e", 0, 0.656, 0.25], ["P", "8f", 0.2397, 0.4341, 0.1294], ["O", "8f", 0.1032, 0.355, 0.9873], ["O", "8f", 0.1483, 0.4957, 0.7292], ["O", "8f", 0.1602, 0.1929, 0.7617], ["O", "8f", 0.165, 0.0375, 0.4227]], "relaxed_in": "r²SCAN", "starting_structure": "a calculated one from the Materials Cloud three-dimensional crystals database, as copied in the data set Massive Atomic Diversity"}, "ground_state": {"method": "r²SCAN", "program": "dft", "energy_above_hull_meV_per_atom": 41, "magnetic_order": "none"}, "notes_on_the_results": {"notes": ["The remaining notes are on the crystal's structure and ground state.", "The crystal lies 41 meV per atom above another structure of this formula, one from OQMD in space group C2/m.", "Another structure of this formula, a measured one (COD 1530297) in space group P2_1/c, lies 33 meV per atom below the crystal."]}, "run_times": {"this_property": ["r²SCAN single point with band energies, 5 runs (24 atoms, 32 k-points): from 13 s (bands at 44 k-points) to 41 s (bands at 320 k-points) on 16 vCPUs, summing to 2.0 min.", "r²SCAN single point with band energies (24 atoms, 32 k-points, bands at 1 k-point): 12 s on 4 vCPUs (AMD EPYC).", "BoltzTraP2, band interpolation and Boltzmann transport (24 atoms, 14 bands, 476 irreducible k-points): 6 s on 4 vCPUs (AMD EPYC).", "Together these used 33 vCPU-minutes."]}}